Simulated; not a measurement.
{"formula": "C24H28F10N2O6", "space_group": "P-1", "property": "band gap", "method": {"name": "HSE06, without phonons or spin–orbit coupling, but for the values that name the coupling", "program": "dft", "known_error": "In our tests on crystals of molecules or rare-gas atoms, HSE06's gap was 2 to 4.6 eV narrower than our G₀W₀'s and 3.8 narrower than one measured band gap, though 0.3 above one edge of absorption."}, "notes": ["Coordinates of k are in the reciprocal axes of the conventional cell."], "values": {"band_gap_eV": 4.48, "gap_type": "indirect", "valence_top_at": "zone-boundary point k = (0.5, −0.5, 0)", "conduction_bottom_at": "zone-boundary point k = (0, 0, 0.5)", "least_direct_gap_eV": 4.53, "least_direct_gap_at": "Γ", "band_gap_with_spin_orbit_eV": 4.48}, "structure": {"cell": {"a": 9.126, "b": 9.45, "c": 9.221, "alpha": 102.86, "beta": 105.74, "gamma": 115.25}, "sites": [["C", "2i", 0.0041, 0.2166, 0.4764], ["C", "2i", 0.0008, 0.427, 0.6829], ["C", "2i", 0.0774, 0.738, 0.4313], ["C", "2i", 0.1087, 0.936, 0.1373], ["C", "2i", 0.1676, 0.3374, 0.4905], ["C", "2i", 0.1628, 0.5463, 0.6898], ["C", "2i", 0.1966, 0.2582, 0.9624], ["C", "2i", 0.2446, 0.504, 0.596], ["C", "2i", 0.2756, 0.9579, 0.121], ["C", "2i", 0.3537, 0.4181, 0.0998], ["C", "2i", 0.4719, 0.8554, 0.1682], ["C", "2i", 0.4848, 0.7144, 0.2084], ["H", "2i", 0.0114, 0.4162, 0.1352], ["H", "2i", 0.0923, 0.0421, 0.126], ["H", "2i", 0.1184, 0.937, 0.2585], ["H", "2i", 0.1623, 0.6253, 0.2007], ["H", "2i", 0.1811, 0.2733, 0.8453], ["H", "2i", 0.2198, 0.1525, 0.9566], ["H", "2i", 0.2627, 0.9457, -0.0039], ["H", "2i", 0.3491, 0.4172, 0.2173], ["H", "2i", 0.388, 0.0851, 0.2065], ["H", "2i", 0.3828, 0.2668, 0.7721], ["H", "2i", 0.4201, 0.0213, 0.7358], ["H", "2i", 0.467, 0.7139, 0.3217], ["H", "2i", 0.482, 0.8508, 0.0514], ["H", "2i", 0.4772, 0.4248, 0.1001], ["O", "2i", 0.0391, 0.2208, 0.9861], ["O", "2i", 0.3044, 0.8315, 0.1568], ["O", "2i", 0.3494, 0.5595, 0.0758], ["N", "2i", 0.0835, 0.5313, 0.2288], ["F", "2i", 0.0769, 0.9442, 0.6291], ["F", "2i", 0.2399, 0.8568, 0.4543], ["F", "2i", 0.2485, 0.295, 0.4032], ["F", "2i", 0.2409, 0.7097, 0.7892], ["F", "2i", 0.3979, 0.6243, 0.6061]], "relaxed_in": "r²SCAN+rVV10", "starting_structure": "a measured one from the Crystallography Open Database"}, "ground_state": {"method": "r²SCAN+rVV10", "program": "dft", "energy_above_hull_meV_per_atom": 365, "band_gap_eV": 3.49, "magnetic_order": "none"}, "notes_on_the_results": {"notes": ["Spin–orbit coupling doesn't change the gap in r²SCAN on this structure, and so is taken not to change HSE06's.", "The remaining notes are on the crystal's structure and ground state.", "Its volume ends 10% smaller and its cell's c ends 7% shorter than in the measured structure from which it began. The calculation leaves out thermal and zero-point expansion."]}, "run_times": {"this_property": ["HSE06 single point with band energies (70 atoms, 8 k-points, bands at 5 k-points): 49 s on 16 vCPUs (Intel Xeon).", "r²SCAN single point, 2 runs (70 atoms): 16 s (3×3×3 k-mesh) and 46 s (4×4×4 k-mesh) on 16 vCPUs (Intel Xeon).", "r²SCAN single point with band energies, 2 runs (70 atoms, 3×3×3 k-mesh): 34 s (bands at 54 k-points) and 52 s (bands at 106 k-points) on 16 vCPUs (Intel Xeon).", "r²SCAN+SOC single point with band energies (70 atoms, 3×3×3 k-mesh, with a search for the band edges over many further k-points): 98 s on 16 vCPUs (Intel Xeon).", "Together these used 79 vCPU-minutes.", "Of these, the runs added for a study of the band edges with spin–orbit coupling (methods run: r²SCAN, r²SCAN+SOC) used 66 vCPU-minutes.", "A calculation may also rest on runs that weren't added for it."]}}